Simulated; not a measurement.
{"formula": "LiSr3OsO6", "space_group": "R-3c", "property": "Mössbauer parameters", "of": {"nucleus": "189Os"}, "method": {"name": "r²SCAN", "program": "dft", "known_error": "These runs use the DFT code's usual PAW data, as the ground state did."}, "notes": ["The parameters are for atoms at rest. Velocities are for the γ ray of 36.2 keV. The coupling is eQVzz, for the ground level's tabulated quadrupole moment Q of +860 mb (Stone, IAEA, INDC(NDS)-0833, 2021).", "The hyperfine field rests on the calculated magnetic order, leaves out its orbital and dipolar parts, which can be as large, and isn't given as a value. It has hardly been tested at this nucleus, and may be several times off.", "The isomer shift is against a source of ¹⁸⁹Ir, from the density at the nucleus by a straight line that is fitted to the measured shifts of 5 sites. So few sites, none of them in an alloy, make the known error itself unsure, and three of them are complex ions, which we calculated in salts of our own choice. We haven't compared this nucleus's calculated couplings with measured ones.", "Spin–orbit coupling is left out, which can move the gradients at and beside Os. In our tests it moved some heavy elements' by next to nothing, and Bi's in Bi₂Se₃ by over half.", "The gradients are those of the magnetic state, whose order, uneven filling of the orbitals or slight distortion can give a site a gradient or an asymmetry that the structure's symmetry forbids.", "The gradient at Os depends on how its open d shell is filled, which spin–orbit coupling, left out here, can change. In our tests on four salts of Fe with nearly degenerate d orbitals, the splittings were mostly 1.6 to 3 times too large.", "The remaining notes are on the crystal's structure and ground state.", "With spin–orbit coupling a gap in r²SCAN is usually too narrow, so it needn't be nearer the real one than the gap without.", "The magnetic orders were compared without spin–orbit coupling, which is strong on Os, and can change which is lowest.", "r²SCAN can choose the wrong magnetic order, or give one to a crystal that really has none."], "caution": "The crystal's structure or ground state is in some doubt; see the notes after the results.", "values": {"sites": {"Os": {"isomer_shift_mm_per_s": -0.25, "quadrupole_coupling_mm_per_s": -2.19, "Vzz_1e21_V_per_m2": -3.08, "asymmetry": 0, "Vzz_axis": "along c", "contact_hyperfine_field_T": null}}}, "structure": {"cell": {"a": 9.672, "c": 11.131}, "sites": [["Li", "6a", 0, 0, 0.25], ["Sr", "18e", 0.357, 0, 0.25], ["Os", "6b", 0, 0, 0], ["O", "36f", 0.0218, 0.1742, 0.3948]], "relaxed_in": "r²SCAN", "starting_structure": "a guess, made by putting other elements into another crystal's structure, and relaxing or resizing it with learned potentials"}, "ground_state": {"method": "r²SCAN", "program": "dft", "energy_above_hull_meV_per_atom": 0, "magnetic_order": "antiferromagnetic"}, "notes_on_the_results": {"notes": ["At Os the calculation gives a contact hyperfine field of size 97.1 T.", "By Löwdin's projections in the DFT code, Os's d orbitals hold 5.77 electrons, and dxy + dx²−y² − (dxz + dyz)/2 − dz² is +0.02, with z along the axis of Vzz. These counts move charge from anions to cations, so they compare only between sites with like neighbours, and to about 0.03 electron. A positive imbalance makes Vzz more positive, but uneven p orbitals, which aren't counted, often outweigh it.", "The remaining notes are on the crystal's structure and ground state.", "Without a U, the gap in r²SCAN of a compound with moments on an open d shell can be several times too narrow."]}, "run_times": {"this_property": ["r²SCAN single point with electric field gradients (22 atoms, 128 k-points, spin-polarised): 62 s on 4 vCPUs (Intel Xeon).", "r²SCAN single point (22 atoms, 128 k-points, spin-polarised): 48 s on 16 vCPUs (Intel Xeon).", "Together these used 17 vCPU-minutes."]}}